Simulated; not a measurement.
{"formula": "GdScS3", "space_group": "Pnma", "property": "relaxed structure and ground state", "method": {"name": "optB86b-vdW", "program": "VASP 6.6.1", "in_general": "The crystal is relaxed with density functional theory in VASP, a plane-wave PAW code, using optB86b-vdW, a nonlocal van der Waals functional, with spin. DFT starts from a learned potential's guess (PET-MAD or PET-OMat) where that lies near the starting structure, and from the starting structure too where the guess goes far. A few collinear magnetic orders are tried wherever a moment survives, and the relaxation keeps the starting symmetry unless such an order lowers it. All this is at 0 K, for perfectly ordered crystals, without zero-point energy, spin–orbit coupling or a Hubbard U. VASP gives the energies, forces and stresses, and our own optimiser moves the atoms and the cell, with the stress corrected for the finite cutoff."}, "caution": "Some of these results are doubtful; see the notes after them.", "values": {"volume_Å3_per_atom": 21.16, "density_g_per_cm3": 4.68, "formation_energy_eV_per_atom": -2.145, "band_gap_eV": 1.13, "least_direct_gap_eV": 1.16, "magnetic_order": "antiferromagnetic", "net_spin_moment_μB_per_formula_unit": 0.0, "largest_atomic_spin_moment_μB": 6.89}, "structure": {"cell": {"a": 7.051, "b": 9.448, "c": 6.353}, "sites": [["Gd", "4c", 0.1036, 0.25, 0.4594], ["Sc", "4a", 0, 0, 0], ["S", "4c", 0.4574, 0.25, 0.6396], ["S", "8d", 0.1835, 0.5671, 0.6723]], "relaxed_in": "optB86b-vdW", "starting_structure": "a measured one from the Crystallography Open Database", "before_relaxation": {"space_group": "Pnma", "cell": {"a": 7.036, "b": 9.457, "c": 6.383}, "sites": [["Gd", "4c", 0.0985, 0.25, 0.4626], ["Sc", "4a", 0, 0, 0], ["S", "4c", 0.4553, 0.25, 0.6385], ["S", "8d", 0.1849, 0.5669, 0.6752]]}}, "measured": ["Measured at an unlisted temperature: a = 7.036 Å, b = 9.457 Å and c = 6.383 Å (Jin et al., Journal of Solid State Chemistry 182, 1075, 2009; COD 1528608). The relaxed volume is 0.3% smaller. In the measured cell, the relaxed fractional coordinates put every atom within 0.05 Å of its measured place."], "notes_on_the_results": {"notes": ["Relaxed GdScS₃: space group Pnma, 20 atoms in the primitive cell, 21.16 Å³ per atom, 4.68 g/cm³", "Neighbours: Gd has 8 S (6 at 2.75 to 2.93 and 2 at 3.33 Å) [1 more S at 3.94 Å]. Sc has 6 S (2 at 2.53, 2 at 2.54 and 2 at 2.57 Å) [ScS₆ octahedron]. S1 has 2 Sc at 2.54 Å and 2 Gd at 2.75 Å. S2 has 2 Sc at 2.53 and 2.57 Å and 3 Gd (1 at 2.79, 1 at 2.93 and 1 at 3.33 Å). The shortest Gd–Sc distance is 3.67 Å.", "Formation energy: −2.145 eV per atom, from hcp Gd (space group P6_3/mmc, antiferromagnetic in optB86b-vdW, unlike the real metal), hcp Sc (space group P6_3/mmc) and orthorhombic S₈ (space group Fddd).", "Magnetism: undecided, since the lowest states are too close to rank with confidence. One has a net moment of 3.5 μB per formula unit, and the results here are for another, which is antiferromagnetic, with no net moment. Spins are opposed in all of the Gd–Gd pairs at 4.42 Å and in none at 4.97 Å. The spins form alternating (001) layers, 3.2 Å apart. The pairs that S bridges at over 140° are Gd–S–Gd at 6.06 Å (150°), all opposed. The moments within atomic spheres, whose radii are about 0.4 of each atom's shortest bond and so grow with it, are Gd ±6.89 μB.", "This is the lowest state found from 13 collinear starts. On the structure relaxed from parallel spins, rougher runs with fewer k-points give the states these energies in meV per Gd, by the share of Gd–Gd pairs that are opposed: all at 4.42 Å, half at 4.97 Å, all at 5.11 Å and half at 6.06 Å, −1.2; half at 4.42 Å, half at 4.97 Å, half at 5.11 Å and half at 6.06 Å, −1.1; this order (all at 4.42 Å, none at 4.97 Å, all at 5.11 Å and all at 6.06 Å), −1.1; all at 4.42 Å, all at 4.97 Å, all at 5.11 Å and none at 6.06 Å, −1.0; parallel, 0. With the full k-points, and relaxed only where that promised a gain, this state lies 1.0 meV per Gd below parallel spins. This order promised next to none, so its structure is the one to which the parallel start relaxed. The order that is lowest in the list has no final run to set against this one, so the pattern of the opposed spins is in doubt. In the rougher runs, an opposed order at −1.0 meV per Gd has a gap in optB86b-vdW that is 0.13 eV wider than parallel spins'. The list leaves out further states, from −1.0 up.", "Band gap (optB86b-vdW): 1.13 eV, indirect, from Γ to the zone-boundary point k = (0.5, 0, 0.5). The least direct gap is 1.16 eV, at Γ. Here k is in the reciprocal axes of the conventional cell."], "on_the_method": {"caveats": ["This order promised next to none, so its structure is the one to which the parallel start relaxed. The order that is lowest in the list has no final run to set against this one, so the pattern of the opposed spins is in doubt."]}}, "run_times": {"this_calculation": ["VASP, optB86b-vdW single point, 21 runs (spin-polarised): from 2.0 min (20 atoms, 18 k-points, light settings) to 13 min (40 atoms, 8 k-points, light settings) on 32 vCPUs, summing to 2.0 h.", "The learned potential PET-OMat, finite-difference Hessian to precondition DFT's relaxation (20 atoms): 12 s on 4 vCPUs (AMD EPYC).", "VASP, optB86b-vdW relaxation (20 atoms, 18 k-points, spin-polarised, 3 steps): 10 min on 32 vCPUs (Intel Xeon).", "VASP, optB86b-vdW single point with band energies (20 atoms, 72 k-points, bands at 113 k-points, spin-polarised): 34 min on 32 vCPUs (AMD EPYC).", "Together these used 87 vCPU-hours."]}}